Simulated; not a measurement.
{"formula": "Ni5Ge", "space_group": "Cmmm", "property": "Bader charges", "method": {"name": "r²SCAN, with Bader's analysis of the density", "program": "our DFT code", "known_error": "In our tests on over 100 crystals, our DFT code's and VASP's mean charges of an element differed by 0.01 e in the median, and by about 0.3 e at most, in perchlorates, where our DFT code's match a calculation with all the electrons."}, "notes": ["A Bader charge is not an oxidation state: in a salt it's usually smaller, and in an alloy it also counts how the atoms share the space.", "Our own script averages the atoms' charges, and gives any maximum of the density on a bond between two like atoms of a non-metal or metalloid to those atoms.", "Electrons between the atoms, as in an electride, count as an atom's unless the density has a maximum there.", "The remaining notes are on the crystal's structure and ground state.", "r²SCAN can give a metal moments that are too large, or that the real one lacks, and can choose the wrong order."], "structure": {"cell": {"a": 3.554, "b": 10.431, "c": 3.522}, "sites": [["Ni", "2a", 0, 0, 0], ["Ni", "4i", 0, 0.3315, 0], ["Ni", "4j", 0, 0.1662, 0.5], ["Ge", "2c", 0.5, 0, 0.5]], "relaxed_in": "r²SCAN", "starting_structure": "a calculated one from the Alexandria database"}, "values": {"mean_charges_e": {"Ni": -0.04, "Ge": 0.2}, "mean_basin_volumes_Å3": {"Ni": 10.6, "Ge": 12.3}}, "ground_state": {"method": "r²SCAN", "program": "our DFT code", "energy_above_hull_meV_per_atom": 35, "magnetic_order": "ferromagnetic"}, "run_times": {"this_property": ["Our DFT code, r²SCAN single point with Bader charges (6 atoms, 1,344 k-points, spin-polarised): 90 s on 4 vCPUs (AMD EPYC)."]}}